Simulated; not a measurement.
{"formula": "KNaCoCl4", "space_group": "P2_1/m", "property": "orbital make-up of the electronic states", "method": {"name": "r²SCAN+U+rVV10 (U = 2.3 eV on Co), with Löwdin's projections of the states", "program": "our DFT code", "known_error": "In our tests on eleven compounds of Cr to Ni, VASP's U, which acts on other orbitals than our DFT code's, gave the d states 1 to 9 points more of the valence edge, in one made the lowest empty state another band's, and moved the d states' centre up by up to 0.4 eV and the anion's p down by up to 0.6 in the five where those were compared, while another choice of orbitals often changes a share by 10 to 60% of itself."}, "notes": ["Our DFT code projects the states on free atoms' orbitals, made orthogonal by Löwdin's method, and our own script averages over energy, so counts and shares are approximate.", "A shell's centre is the mean energy of the middle 80% of its filled states, over all its element's atoms, and its marks are the means around their 10% and 90% points. Its count includes its share of the bonds, so a formally empty shell has one too.", "Energies are from the valence-band top, and states are counted down to −12 eV, or −17 for K 3p and Cl 3p. A shell may have gaps between its marks, so its centre is a mean and needn't be a level. Weight in a distant band can pull a mark far out, and the centre too.", "The U lowers the filled states of the shell that it acts on and raises the empty ones, so these figures depend on its size.", "The shares of the highest filled and the lowest empty state are means over any states that are degenerate with them. Those within 0.3 eV can differ, since a flatter band nearby can outweigh that state.", "The rest of the states lies in shells that aren't named, such as most elements' outer s, or in no orbital, as between the atoms. Most metals' empty p shells aren't projected on, so their neighbours' counts and shares take in part of that weight.", "The remaining notes are on the crystal's structure and ground state.", "In our tests on five chlorides and bromides, the gap in r²SCAN with a U was up to 1.5 eV too narrow.", "r²SCAN+U+rVV10 can choose the wrong magnetic order, or give one to a crystal that really has none."], "caution": "The crystal's structure or ground state is in some doubt; see the notes after the results.", "structure": {"cell": {"a": 6.669, "b": 6.83, "c": 8.236, "beta": 107.2}, "sites": [["K", "2e", 0.2544, 0.25, 0.4434], ["Na", "2e", 0.2784, 0.25, 0.9442], ["Co", "2e", 0.7342, 0.25, 0.8233], ["Cl", "2e", 0.9248, 0.25, 0.637], ["Cl", "2e", 0.9525, 0.25, 0.0901], ["Cl", "4f", 0.4992, 0.4978, 0.2273]], "relaxed_in": "r²SCAN+U+rVV10 (U = 2.3 eV on Co)", "starting_structure": "a calculated one from the Alexandria database"}, "values": {"filled_shells": {"K 3p": {"electrons_per_atom": 6.0, "centre_eV": -11.7, "lower_mark_eV": -11.7, "upper_mark_eV": -11.7}, "Co 3d": {"electrons_per_atom": 7.2, "centre_eV": -2.67, "lower_mark_eV": -4.4, "upper_mark_eV": -0.2}, "Cl 3p": {"electrons_per_atom": 5.7, "centre_eV": -1.65, "lower_mark_eV": -3.2, "upper_mark_eV": -0.5}}, "shares_within_0.3_eV_of_the_valence_band_top_percent": {"Cl 3p": 54, "Co 3d": 45, "the rest": 1}, "shares_within_0.3_eV_of_the_conduction_band_bottom_percent": {"Co 3d": 84, "Cl 3p": 10, "the rest": 6}, "shares_of_the_highest_filled_state_percent": {"Cl 3p": 53, "Co 3d": 46, "the rest": 1}, "shares_of_the_lowest_empty_state_percent": {"Co 3d": 83, "Cl 3p": 10, "the rest": 7}}, "ground_state": {"method": "r²SCAN+U+rVV10", "program": "our DFT code", "energy_above_hull_meV_per_atom": 41, "magnetic_order": "antiferromagnetic"}, "notes_on_the_results": {"notes": ["The highest energy at which K 3p holds most of the states is −11.63 eV, and the next band begins 7.15 eV above that.", "The remaining notes are on the crystal's structure and ground state.", "The electrons with a U may settle in several states, and this is the lowest that a search found in this cell."]}, "run_times": {"this_property": ["Our DFT code, r²SCAN+U+rVV10 single point with density of states (28 atoms, 36 k-points, 252-point k-mesh for the density of states, spin-polarised): 3.3 min on 16 vCPUs (Intel Xeon)."]}}